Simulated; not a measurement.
{"formula": "CrH16C8O2Br2", "space_group": "P-1", "property": "refractive index and optical absorption", "method": {"name": "r²SCAN+rVV10 by independent particles, moved to HSE06's gap, without excitons, local fields, phonons or spin–orbit coupling", "program": "dft", "known_error": "We have no test on magnets, and in our tests on 54 other crystals with direct gaps over 1.2 eV, it missed the refractive index measured below the gap by 3% on average."}, "notes": ["The onsets share the error of HSE06's gap. In our tests on 44 magnetic insulators of 3d metals, HSE06 missed the measured gap, mostly an edge of absorption, by 0.7 eV on average, and was usually too wide.", "The remaining notes are on the crystal's structure and ground state.", "Without a U, the gap in r²SCAN+rVV10 of a compound with moments on an open d shell can be several times too narrow.", "r²SCAN+rVV10 can choose the wrong magnetic order, or give one to a crystal that really has none."], "caution": "Some of these results are doubtful; see the notes after them.", "values": {"refractive_index_at_long_wavelengths": 1.67, "electronic_permittivity": 2.8, "refractive_index_at_589_nm": 1.69, "refractive_index_at_589_nm_by_polarisation": {"at 38° from c": 1.65, "at 45° from a": 1.7, "another way at 45° from a": 1.72}, "birefringence_at_long_wavelengths": 0.06, "birefringence_at_589_nm": 0.068, "abbe_number": 48, "onset_of_direct_absorption_at_1_per_μm_eV": 3.49, "onset_above_band_gap_eV": 0.02, "onset_of_direct_absorption_at_10_per_μm_eV": 6.28, "direct_absorption_at_589_nm_per_μm": 0, "efficiency_of_an_ideal_solar_cell_0.5_μm_thick_by_direct_absorption_percent": 0.8}, "structure": {"cell": {"a": 4.004, "b": 7.376, "c": 9.159, "alpha": 87.61, "beta": 78.24, "gamma": 87.37}, "sites": [["Cr", "1a", 0, 0, 0], ["H", "2i", 0.0728, 0.2422, 0.4534], ["H", "2i", 0.098, 0.0303, 0.6478], ["H", "2i", 0.1175, 0.4613, 0.6374], ["H", "2i", 0.1834, 0.5835, 0.9098], ["H", "2i", 0.2093, 0.3828, 0.1517], ["H", "2i", 0.3634, 0.7527, 0.4605], ["H", "2i", 0.5047, 0.5488, 0.6615], ["H", "2i", 0.5059, 0.9307, 0.6578], ["C", "2i", 0.0634, 0.642, 0.8213], ["C", "2i", 0.1862, 0.7498, 0.5682], ["C", "2i", 0.2339, 0.582, 0.6666], ["C", "2i", 0.2366, 0.9033, 0.6657], ["O", "2i", 0.1007, 0.8386, 0.8169], ["Br", "2i", 0.3901, 0.7917, 0.1277]], "relaxed_in": "r²SCAN+rVV10", "starting_structure": "a measured one from the Crystallography Open Database"}, "ground_state": {"method": "r²SCAN+rVV10", "program": "dft", "energy_above_hull_meV_per_atom": 140, "magnetic_order": "antiferromagnetic"}, "notes_on_the_results": {"notes": ["Every transition is moved up by 2.08 eV, which makes the least direct gap 3.47 eV, as in HSE06. That is also its band gap.", "The transition across r²SCAN+rVV10's least direct gap is forbidden or nearly so: its Kane energy 2|p|²/m is under 0.01 eV. No transition at that point up to 3.0 eV higher has a mean Kane energy of 1 eV.", "Some polarisation reaches 1 per μm at 3.47 eV, but from 3.71 to 5.37 eV none does, and only at 6.35 eV do they all. The first polarisation lies along a and the last at 37° from c, 90° apart. In between, the strongest absorption falls back to 0.00 per μm, at 3.86 eV.", "Up to 10 eV, the mean ε₂, smoothed, has 5 peaks, of which the lowest in energy and the most prominent are 1.0 at 6.4 eV, 0.73 at 7.3 eV, 2.0 at 8.4 eV and 2.1 at 9.4 eV.", "The shift exceeds the gap that it corrects, so the strength of the absorption near the edge is uncertain. Where that absorption is strong, the index is uncertain too, even at long wavelengths. In a magnet one shift for all transitions is crude, and those within an ion's own shell, which colour many such crystals, are missing. Local fields would lower the index and the absorption most for light polarised perpendicular to its chains.", "A weaker band lies below the main absorption, and the onset at 1 per μm may be either's."]}, "run_times": {"this_property": ["HSE06 single point with band energies (58 atoms, 18 k-points, bands at 6 k-points, spin-polarised): 50 s on 32 vCPUs (AMD EPYC).", "r²SCAN+rVV10 single point with independent-particle optics, 2 runs (58 atoms, 80 k-points, spin-polarised): 59 s (1 k-point for the optics, 79 empty bands) and 41 min (143 empty bands) on 16 vCPUs (AMD EPYC).", "Together these used 12 vCPU-hours."]}}